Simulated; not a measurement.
{"formula": "Sr2SnAsP", "space_group": "P2_1/m", "property": "Mössbauer parameters", "of": {"nucleus": "119Sn"}, "method": {"name": "r²SCAN+rVV10", "program": "dft", "known_error": "In our tests its isomer shifts missed 27 measured ones by 0.12 mm/s on average, and its splittings were typically a quarter off, and too large for tin(II)."}, "notes": ["The parameters are for atoms at rest. Velocities are for the γ ray of 23.87 keV. The splitting has the sign of eQVzz, for the excited level's tabulated quadrupole moment Q of −132 mb (Stone, IAEA, INDC(NDS)-0833, 2021).", "The isomer shift is against CaSnO₃ or SnO₂, from the density at the nucleus by a straight line that is fitted to the measured shifts of 27 sites. How well it ranks similar crystals hasn't been tested.", "Spin–orbit coupling is left out, which can move the gradients at and beside Sn. In our tests it moved some heavy elements' by next to nothing, and Bi's in Bi₂Se₃ by over half."], "caution": "The crystal's structure or ground state is in some doubt; see the notes after the results.", "values": {"sites": {"Sn": {"isomer_shift_mm_per_s": 2.11, "quadrupole_splitting_mm_per_s": 1.14, "Vzz_1e21_V_per_m2": -13.7, "asymmetry": 0.11, "Vzz_axis": "at 70° to its shortest bond (to P)"}}}, "structure": {"cell": {"a": 6.763, "b": 4.283, "c": 10.916, "beta": 106.29}, "sites": [["Sr", "2e", 0.1838, 0.25, 0.3844], ["Sr", "2e", 0.7771, 0.25, 0.0197], ["Sn", "2e", 0.334, 0.25, 0.7642], ["As", "2e", 0.6866, 0.25, 0.391], ["P", "2e", 0.977, 0.25, 0.8144]], "relaxed_in": "r²SCAN+rVV10", "starting_structure": "a calculated one from the Alexandria database"}, "ground_state": {"method": "r²SCAN+rVV10", "program": "dft", "energy_above_hull_meV_per_atom": 85, "magnetic_order": "none"}, "notes_on_the_results": {"notes": ["By Löwdin's projections, Sn's valence shell holds 1.38 s and 2.40 p electrons, of which the p orbital along the axis of Vzz holds 0.97 electrons, and the two across it 0.71 each on average. These counts move charge from anions to cations, so they compare only between sites with like neighbours, and to about 0.03 electron. In our tests such counts followed large changes of a gradient, but not always those of about 10%. In a few test crystals an s electron was worth about +3.6 mm/s of shift, and a p electron −0.4.", "The remaining notes are on the crystal's structure and ground state.", "At its size, the gap in r²SCAN+rVV10 is typically 20 to 40% too narrow, by our tests, and can be under half the real one."]}, "run_times": {"this_property": ["r²SCAN+rVV10 single point with electric field gradients (10 atoms, 140 k-points): 10 s on 16 vCPUs (AMD EPYC).", "r²SCAN+rVV10 single point (10 atoms, 140 k-points): 10 s on 16 vCPUs (AMD EPYC).", "Together these used 5.3 vCPU-minutes."]}}